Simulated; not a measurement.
{"formula": "Cs4Tc6S13", "space_group": "C2/c", "property": "band gap", "method": {"name": "HSE06, without phonons or spin–orbit coupling, but for the values that name the coupling", "program": "dft", "known_error": "In our tests on 150 semiconductors to which it gave 1 to 4 eV, HSE06 missed the measured gap by 0.3 eV on average, and was up to about 1 eV too narrow in ionic ones."}, "notes": ["Coordinates of k are in the reciprocal axes of the conventional cell."], "values": {"band_gap_eV": 1.69, "gap_type": "direct", "valence_top_at": "zone-boundary point k = (0, 1, 0)", "conduction_bottom_at": "zone-boundary point k = (0, 1, 0)", "least_direct_gap_eV": 1.69, "band_gap_with_spin_orbit_eV": 1.69}, "structure": {"cell": {"a": 9.969, "b": 17.118, "c": 13.585, "beta": 100.73}, "sites": [["Cs", "8f", 0.203, 0.0196, 0.2775], ["Cs", "8f", 0.2191, 0.3782, 0.4188], ["Tc", "8f", 0.1331, 0.2159, 0.0786], ["Tc", "8f", 0.1421, 0.205, 0.8905], ["Tc", "8f", 0.1519, 0.3415, 0.9771], ["S", "4e", 0, 0.8607, 0.25], ["S", "8f", 0.0071, 0.4642, 0.9373], ["S", "8f", 0.0419, 0.1812, 0.3264], ["S", "8f", 0.0464, 0.2614, 0.5516], ["S", "8f", 0.1321, 0.0911, 0.9949], ["S", "8f", 0.1483, 0.3428, 0.1524], ["S", "8f", 0.1667, 0.3226, 0.8048]], "relaxed_in": "r²SCAN+rVV10", "starting_structure": "a calculated one from the Materials Project"}, "ground_state": {"method": "r²SCAN+rVV10", "program": "dft", "energy_above_hull_meV_per_atom": 0, "band_gap_eV": 1.17, "magnetic_order": "none"}, "notes_on_the_results": {"notes": ["The conduction bands are as low at Γ, to within 0.01 eV.", "Spin–orbit coupling doesn't change the gap in r²SCAN on this structure, and so is taken not to change HSE06's."]}, "run_times": {"this_property": ["HSE06 single point with band energies (46 atoms, 5 k-points, bands at 5 k-points): 50 s on 32 vCPUs (AMD EPYC).", "r²SCAN single point, 2 runs (46 atoms): 12 s (12 k-points) and 20 s (45 k-points) on 16 vCPUs (AMD EPYC).", "r²SCAN single point with band energies, 2 runs (46 atoms, 12 k-points): 23 s (bands at 18 k-points) and 33 s (bands at 35 k-points) on 16 vCPUs (AMD EPYC).", "r²SCAN+SOC single point with band energies (46 atoms, 12 k-points, with a search for the band edges over many further k-points): 71 s on 16 vCPUs (AMD EPYC).", "Together these used 69 vCPU-minutes.", "Of these, the runs added for a study of the band edges with spin–orbit coupling (methods run: r²SCAN, r²SCAN+SOC) used 42 vCPU-minutes.", "A calculation may also rest on runs that weren't added for it."]}}